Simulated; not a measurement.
{"formula": "ScAuGe", "space_group": "F-43m", "property": "orbital make-up of the electronic states", "method": {"name": "r²SCAN, with Löwdin's projections of the states", "program": "our DFT code", "known_error": "In our tests on 61 crystals, our DFT code and VASP agreed within 0.05 eV on a centre and 1 point on a share nine times in ten, but another choice of orbitals often changes a share by 10 to 60% of itself, and typically moves a centre by 0.1 eV, or by 0.3 for an early metal's d and 0.7 for a metal's p."}, "notes": ["Our DFT code projects the states on free atoms' orbitals, made orthogonal by Löwdin's method, and our own script averages over energy, so counts and shares are approximate.", "A shell's centre is the mean energy of the middle 80% of its filled states, over all its element's atoms, and its marks are the means around their 10% and 90% points. Its count includes its share of the bonds, so a formally empty shell has one too.", "Energies are from the valence-band top, and states are counted down to −12 eV, or −17 for Sc 3d, Ge 4s and Ge 4p. A shell may have gaps between its marks, so its centre is a mean and needn't be a level. Weight in a distant band can pull a mark far out, and the centre too.", "The shares of the highest filled and the lowest empty state are means over any states that are degenerate with them. Those within 0.3 eV can differ, since a flatter band nearby can outweigh that state.", "The rest of the states lies in shells that aren't named, such as most elements' outer s, or in no orbital, as between the atoms. Most metals' empty p shells aren't projected on, so their neighbours' counts and shares take in part of that weight.", "The d shell of Sc is wide enough to take in part of the neighbours' states, so its weight in the filled states can be too high.", "These states are calculated without spin–orbit coupling, which would split Au 5d.", "The remaining notes are on the crystal's structure and ground state.", "In an intermetallic compound, boride, carbide or silicide of a transition metal, the gap in r²SCAN can be too wide as well as too narrow.", "With spin–orbit coupling a gap in r²SCAN is usually too narrow, so it needn't be nearer the real one than the gap without."], "caution": "The crystal's structure or ground state is in some doubt; see the notes after the results.", "structure": {"cell": {"a": 6.234}, "sites": [["Sc", "4a", 0, 0, 0], ["Au", "4c", 0.25, 0.25, 0.25], ["Ge", "4b", 0.5, 0.5, 0.5]], "relaxed_in": "r²SCAN", "starting_structure": "a calculated one from the Materials Project"}, "values": {"filled_shells": {"Sc 3d": {"electrons_per_atom": 1.8, "centre_eV": -2.67, "lower_mark_eV": -6.9, "upper_mark_eV": -0.7}, "Au 5d": {"electrons_per_atom": 9.5, "centre_eV": -5.89, "lower_mark_eV": -6.5, "upper_mark_eV": -4.8}, "Ge 4s": {"electrons_per_atom": 1.6, "centre_eV": -8.84, "lower_mark_eV": -10.3, "upper_mark_eV": -3.9}, "Ge 4p": {"electrons_per_atom": 3.3, "centre_eV": -3.0, "lower_mark_eV": -6.4, "upper_mark_eV": -1.1}}, "shares_within_0.3_eV_of_the_valence_band_top_percent": {"Sc 3d": 71, "Ge 4p": 19, "Au 5d": 1, "the rest": 9}, "shares_within_0.3_eV_of_the_conduction_band_bottom_percent": {"Sc 3d": 60, "Ge 4p": 23, "Au 5d": 11, "the rest": 6}, "shares_of_the_highest_filled_state_percent": {"Sc 3d": 82, "Ge 4p": 8, "the rest": 10}, "shares_of_the_lowest_empty_state_percent": {"Sc 3d": 59, "Ge 4p": 25, "Au 5d": 12, "the rest": 4}}, "ground_state": {"method": "r²SCAN", "program": "our DFT code", "energy_above_hull_meV_per_atom": 11, "magnetic_order": "none"}, "notes_on_the_results": {"notes": ["The remaining notes are on the crystal's structure and ground state.", "The crystal lies 11 meV per atom above another structure of this formula, a measured one (COD 1510169) in space group P6_3mc."]}, "run_times": {"this_property": ["Our DFT code, r²SCAN single point with density of states (3 atoms, 8×8×8 k-mesh, 16×16×16 k-mesh for the density of states): 11 s on 4 vCPUs (AMD EPYC)."]}}